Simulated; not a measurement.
{"formula": "LaY7O12", "space_group": "C2/c", "property": "shifts of the vibrations at Γ with pressure", "method": {"name": "harmonic modes at Γ, from force constants by perturbation theory in r²SCAN, in cells with 2% less and more volume, with the shape and atoms relaxed", "program": "The DFT code, with our own scripts for the modes and their slopes", "known_error": "In our tests on 14 insulators without moments, half of 62 measured slopes, all under 10 cm⁻¹ per GPa, were met within 0.4, and nine in ten within 1.1."}, "notes": ["A Grüneisen parameter is −d ln ν/d ln V, and a slope is that times the frequency over the bulk modulus, both at zero pressure and 0 K.", "In our tests, two codes' Grüneisen parameters differed by up to 0.15 for lines above 170 cm⁻¹, and mostly by up to 0.4 for those from 90 to 150, and none under 90 was compared. For a line near 90 cm⁻¹ that pressure softens fast, they were −5.9 and −4.4.", "Polar modes are taken at their transverse frequencies.", "The cell's angles change too, so the axes' changes needn't add up to the volume's.", "The remaining notes are on the crystal's structure and ground state.", "The gap in r²SCAN is typically 20 to 30% too narrow, by our tests."], "structure": {"cell": {"a": 15.083, "b": 10.706, "c": 10.697, "beta": 134.75}, "sites": [["La", "4a", 0, 0, 0], ["Y", "4b", 0, 0.5, 0], ["Y", "4e", 0, 0.2235, 0.25], ["Y", "4e", 0, 0.7151, 0.25], ["Y", "8f", 0.2194, 0.2513, 0.721], ["Y", "8f", 0.2463, 0.4982, 0.5269], ["O", "8f", 0.0967, 0.3718, 0.4577], ["O", "8f", 0.1067, 0.1333, 0.7555], ["O", "8f", 0.1278, 0.3584, 0.0296], ["O", "8f", 0.1333, 0.1453, 0.2381], ["O", "8f", 0.1407, 0.404, 0.7699], ["O", "8f", 0.1463, 0.107, 0.5146]], "relaxed_in": "r²SCAN", "starting_structure": "an ordered model of a disordered alloy, made by putting other elements into a structure from the Materials Project or the Crystallography Open Database and relaxing it with the learned potential PET-OMat"}, "values": {"highest_mode_slope_cm-1_per_GPa": 5.5, "highest_mode_gruneisen_parameter": 1.35, "least_gruneisen_parameter_of_modes_from_50_cm-1": -2.4, "modes": [{"frequency_cm-1": 73, "symmetry": "Au", "allowed_in": "infrared", "gruneisen_parameter": -2.4, "slope_cm-1_per_GPa": -1.2, "kinetic_energy_and_motion": "La 76%, Y 18%"}, {"frequency_cm-1": 84, "symmetry": "Bu", "allowed_in": "infrared", "gruneisen_parameter": -1.7, "slope_cm-1_per_GPa": -1.0, "kinetic_energy_and_motion": "La 71%, Y 21%"}, {"frequency_cm-1": 109, "symmetry": "Au", "allowed_in": "infrared", "gruneisen_parameter": 0.1, "slope_cm-1_per_GPa": 0.0, "kinetic_energy_and_motion": "Y 48%, La 44%"}, {"frequency_cm-1": 111, "symmetry": "Bu", "allowed_in": "infrared", "gruneisen_parameter": -0.2, "slope_cm-1_per_GPa": -0.1, "kinetic_energy_and_motion": "Y 56%, La 36%"}, {"frequency_cm-1": 116, "symmetry": "Au", "allowed_in": "infrared", "gruneisen_parameter": 0.6, "slope_cm-1_per_GPa": 0.5, "kinetic_energy_and_motion": "Y 55%, La 38%"}, {"frequency_cm-1": 125, "symmetry": "Au", "allowed_in": "infrared", "gruneisen_parameter": 0.1, "slope_cm-1_per_GPa": 0.1, "kinetic_energy_and_motion": "Y 87%"}, {"frequency_cm-1": 126, "symmetry": "Bg", "allowed_in": "Raman", "gruneisen_parameter": 0.3, "slope_cm-1_per_GPa": 0.3, "kinetic_energy_and_motion": "Y 92%"}, {"frequency_cm-1": 127, "symmetry": "Ag", "allowed_in": "Raman", "gruneisen_parameter": 0.4, "slope_cm-1_per_GPa": 0.4, "kinetic_energy_and_motion": "Y 92%"}, {"frequency_cm-1": 127, "symmetry": "Bg", "allowed_in": "Raman", "gruneisen_parameter": 0.4, "slope_cm-1_per_GPa": 0.4, "kinetic_energy_and_motion": "Y 92%"}, {"frequency_cm-1": 130, "symmetry": "Bu", "allowed_in": "infrared", "gruneisen_parameter": 0.7, "slope_cm-1_per_GPa": 0.6, "kinetic_energy_and_motion": "Y 49%, La 44%"}, {"frequency_cm-1": 132, "symmetry": "Bg", "allowed_in": "Raman", "gruneisen_parameter": 0.4, "slope_cm-1_per_GPa": 0.4, "kinetic_energy_and_motion": "Y 93%"}, {"frequency_cm-1": 134, "symmetry": "Ag", "allowed_in": "Raman", "gruneisen_parameter": 0.3, "slope_cm-1_per_GPa": 0.3, "kinetic_energy_and_motion": "Y 92%"}, {"frequency_cm-1": 135, "symmetry": "Bg", "allowed_in": "Raman", "gruneisen_parameter": 0.2, "slope_cm-1_per_GPa": 0.2, "kinetic_energy_and_motion": "Y 91%"}, {"frequency_cm-1": 142, "symmetry": "Au", "allowed_in": "infrared", "gruneisen_parameter": 0.8, "slope_cm-1_per_GPa": 0.8, "kinetic_energy_and_motion": "Y 76%, La 18%"}, {"frequency_cm-1": 148, "symmetry": "Bu", "allowed_in": "infrared", "gruneisen_parameter": 0.9, "slope_cm-1_per_GPa": 0.9, "kinetic_energy_and_motion": "Y 70%, La 23%"}, {"frequency_cm-1": 152, "symmetry": "Ag", "allowed_in": "Raman", "gruneisen_parameter": 1.6, "slope_cm-1_per_GPa": 1.6, "kinetic_energy_and_motion": "Y 88%"}, {"frequency_cm-1": 155, "symmetry": "Bu", "allowed_in": "infrared", "gruneisen_parameter": 1.1, "slope_cm-1_per_GPa": 1.1, "kinetic_energy_and_motion": "Y 76%, La 19%"}, {"frequency_cm-1": 158, "symmetry": "Au", "allowed_in": "infrared", "gruneisen_parameter": 1.2, "slope_cm-1_per_GPa": 1.3, "kinetic_energy_and_motion": "Y 84%"}, {"frequency_cm-1": 159, "symmetry": "Bu", "allowed_in": "infrared", "gruneisen_parameter": 1.5, "slope_cm-1_per_GPa": 1.6, "kinetic_energy_and_motion": "Y 89%"}, {"frequency_cm-1": 171, "symmetry": "Bu", "allowed_in": "infrared", "gruneisen_parameter": 1.25, "slope_cm-1_per_GPa": 1.5, "kinetic_energy_and_motion": "Y 87%"}, {"frequency_cm-1": 171, "symmetry": "Au", "allowed_in": "infrared", "gruneisen_parameter": 1.35, "slope_cm-1_per_GPa": 1.6, "kinetic_energy_and_motion": "Y 83%"}, {"frequency_cm-1": 176, "symmetry": "Bu", "allowed_in": "infrared", "gruneisen_parameter": 1.23, "slope_cm-1_per_GPa": 1.5, "kinetic_energy_and_motion": "Y 92%"}, {"frequency_cm-1": 179, "symmetry": "Ag", "allowed_in": "Raman", "gruneisen_parameter": 1.43, "slope_cm-1_per_GPa": 1.8, "kinetic_energy_and_motion": "Y 92%"}, {"frequency_cm-1": 180, "symmetry": "Bg", "allowed_in": "Raman", "gruneisen_parameter": 1.44, "slope_cm-1_per_GPa": 1.8, "kinetic_energy_and_motion": "Y 91%"}, {"frequency_cm-1": 181, "symmetry": "Bg", "allowed_in": "Raman", "gruneisen_parameter": 1.32, "slope_cm-1_per_GPa": 1.6, "kinetic_energy_and_motion": "Y 91%"}, {"frequency_cm-1": 185, "symmetry": "Bu", "allowed_in": "infrared", "gruneisen_parameter": 1.26, "slope_cm-1_per_GPa": 1.6, "kinetic_energy_and_motion": "Y 94%"}, {"frequency_cm-1": 185, "symmetry": "Au", "allowed_in": "infrared", "gruneisen_parameter": 1.27, "slope_cm-1_per_GPa": 1.6, "kinetic_energy_and_motion": "Y 91%"}, {"frequency_cm-1": 186, "symmetry": "Bu", "allowed_in": "infrared", "gruneisen_parameter": 1.27, "slope_cm-1_per_GPa": 1.6, "kinetic_energy_and_motion": "Y 86%"}, {"frequency_cm-1": 193, "symmetry": "Ag", "allowed_in": "Raman", "gruneisen_parameter": 0.92, "slope_cm-1_per_GPa": 1.2, "kinetic_energy_and_motion": "Y 90%"}, {"frequency_cm-1": 194, "symmetry": "Ag", "allowed_in": "Raman", "gruneisen_parameter": 0.9, "slope_cm-1_per_GPa": 1.2, "kinetic_energy_and_motion": "Y 90%"}, {"frequency_cm-1": 214, "symmetry": "Au", "allowed_in": "infrared", "gruneisen_parameter": 1.46, "slope_cm-1_per_GPa": 2.1, "kinetic_energy_and_motion": "Y 57%, La 30%"}, {"frequency_cm-1": 220, "symmetry": "Bg", "allowed_in": "Raman", "gruneisen_parameter": 1.64, "slope_cm-1_per_GPa": 2.5, "kinetic_energy_and_motion": "Y 87%"}, {"frequency_cm-1": 221, "symmetry": "Au", "allowed_in": "infrared", "gruneisen_parameter": 1.32, "slope_cm-1_per_GPa": 2.0, "kinetic_energy_and_motion": "Y 78%"}, {"frequency_cm-1": 222, "symmetry": "Bu", "allowed_in": "infrared", "gruneisen_parameter": 1.66, "slope_cm-1_per_GPa": 2.5, "kinetic_energy_and_motion": "Y 67%, O 24%"}, {"frequency_cm-1": 223, "symmetry": "Bu", "allowed_in": "infrared", "gruneisen_parameter": 1.56, "slope_cm-1_per_GPa": 2.4, "kinetic_energy_and_motion": "Y 59%, La 22%, O 19%"}, {"frequency_cm-1": 224, "symmetry": "Au", "allowed_in": "infrared", "gruneisen_parameter": 1.65, "slope_cm-1_per_GPa": 2.5, "kinetic_energy_and_motion": "Y 69%, La 19%"}, {"frequency_cm-1": 224, "symmetry": "Ag", "allowed_in": "Raman", "gruneisen_parameter": 1.58, "slope_cm-1_per_GPa": 2.4, "kinetic_energy_and_motion": "Y 88%"}, {"frequency_cm-1": 227, "symmetry": "Bg", "allowed_in": "Raman", "gruneisen_parameter": 1.5, "slope_cm-1_per_GPa": 2.4, "kinetic_energy_and_motion": "Y 89%"}, {"frequency_cm-1": 233, "symmetry": "Bg", "allowed_in": "Raman", "gruneisen_parameter": 1.58, "slope_cm-1_per_GPa": 2.5, "kinetic_energy_and_motion": "Y 86%"}, {"frequency_cm-1": 234, "symmetry": "Au", "allowed_in": "infrared", "gruneisen_parameter": 1.75, "slope_cm-1_per_GPa": 2.8, "kinetic_energy_and_motion": "Y 80%, O 20%"}, {"frequency_cm-1": 235, "symmetry": "Ag", "allowed_in": "Raman", "gruneisen_parameter": 1.52, "slope_cm-1_per_GPa": 2.5, "kinetic_energy_and_motion": "Y 88%"}, {"frequency_cm-1": 236, "symmetry": "Bg", "allowed_in": "Raman", "gruneisen_parameter": 1.43, "slope_cm-1_per_GPa": 2.3, "kinetic_energy_and_motion": "Y 88%"}, {"frequency_cm-1": 270, "symmetry": "Bu", "allowed_in": "infrared", "gruneisen_parameter": 1.76, "slope_cm-1_per_GPa": 3.3, "kinetic_energy_and_motion": "O 66%, Y 29%; stretches Y–O"}, {"frequency_cm-1": 275, "symmetry": "Au", "allowed_in": "infrared", "gruneisen_parameter": 1.75, "slope_cm-1_per_GPa": 3.3, "kinetic_energy_and_motion": "O 64%, Y 34%; stretches Y–O"}, {"frequency_cm-1": 275, "symmetry": "Bu", "allowed_in": "infrared", "gruneisen_parameter": 1.6, "slope_cm-1_per_GPa": 3.0, "kinetic_energy_and_motion": "O 58%, Y 40%; stretches Y–O"}, {"frequency_cm-1": 283, "symmetry": "Au", "allowed_in": "infrared", "gruneisen_parameter": 1.23, "slope_cm-1_per_GPa": 2.4, "kinetic_energy_and_motion": "Y 73%, O 21%"}, {"frequency_cm-1": 283, "symmetry": "Bu", "allowed_in": "infrared", "gruneisen_parameter": 1.27, "slope_cm-1_per_GPa": 2.5, "kinetic_energy_and_motion": "Y 61%, O 35%"}, {"frequency_cm-1": 284, "symmetry": "Bu", "allowed_in": "infrared", "gruneisen_parameter": 1.29, "slope_cm-1_per_GPa": 2.5, "kinetic_energy_and_motion": "Y 77%, O 17%"}, {"frequency_cm-1": 285, "symmetry": "Bg", "allowed_in": "Raman", "gruneisen_parameter": 1.4, "slope_cm-1_per_GPa": 2.8, "kinetic_energy_and_motion": "O 91%; stretches Y–O"}, {"frequency_cm-1": 290, "symmetry": "Au", "allowed_in": "infrared", "gruneisen_parameter": 1.9, "slope_cm-1_per_GPa": 3.8, "kinetic_energy_and_motion": "O 86%"}, {"frequency_cm-1": 290, "symmetry": "Ag", "allowed_in": "Raman", "gruneisen_parameter": 1.4, "slope_cm-1_per_GPa": 2.8, "kinetic_energy_and_motion": "O 92%; stretches Y–O"}, {"frequency_cm-1": 293, "symmetry": "Bg", "allowed_in": "Raman", "gruneisen_parameter": 1.39, "slope_cm-1_per_GPa": 2.8, "kinetic_energy_and_motion": "O 94%; stretches Y–O"}, {"frequency_cm-1": 296, "symmetry": "Bg", "allowed_in": "Raman", "gruneisen_parameter": 1.38, "slope_cm-1_per_GPa": 2.8, "kinetic_energy_and_motion": "O 91%; stretches Y–O"}, {"frequency_cm-1": 296, "symmetry": "Ag", "allowed_in": "Raman", "gruneisen_parameter": 1.37, "slope_cm-1_per_GPa": 2.8, "kinetic_energy_and_motion": "O 94%; stretches Y–O"}, {"frequency_cm-1": 303, "symmetry": "Bg", "allowed_in": "Raman", "gruneisen_parameter": 1.29, "slope_cm-1_per_GPa": 2.7, "kinetic_energy_and_motion": "O 93%; stretches Y–O"}, {"frequency_cm-1": 303, "symmetry": "Bu", "allowed_in": "infrared", "gruneisen_parameter": 1.8, "slope_cm-1_per_GPa": 3.8, "kinetic_energy_and_motion": "O 85%; stretches Y–O"}, {"frequency_cm-1": 304, "symmetry": "Bu", "allowed_in": "infrared", "gruneisen_parameter": 2.05, "slope_cm-1_per_GPa": 4.3, "kinetic_energy_and_motion": "O 82%, Y 18%; stretches Y–O"}, {"frequency_cm-1": 306, "symmetry": "Au", "allowed_in": "infrared", "gruneisen_parameter": 1.7, "slope_cm-1_per_GPa": 3.6, "kinetic_energy_and_motion": "O 88%"}, {"frequency_cm-1": 310, "symmetry": "Ag", "allowed_in": "Raman", "gruneisen_parameter": 1.53, "slope_cm-1_per_GPa": 3.3, "kinetic_energy_and_motion": "O 97%; stretches Y–O"}, {"frequency_cm-1": 312, "symmetry": "Ag", "allowed_in": "Raman", "gruneisen_parameter": 1.53, "slope_cm-1_per_GPa": 3.3, "kinetic_energy_and_motion": "O 96%; stretches Y–O"}, {"frequency_cm-1": 312, "symmetry": "Bu", "allowed_in": "infrared", "gruneisen_parameter": 2.0, "slope_cm-1_per_GPa": 4.3, "kinetic_energy_and_motion": "O 84%, Y 15%; stretches Y–O"}, {"frequency_cm-1": 315, "symmetry": "Au", "allowed_in": "infrared", "gruneisen_parameter": 2.06, "slope_cm-1_per_GPa": 4.4, "kinetic_energy_and_motion": "O 89%; stretches Y–O"}, {"frequency_cm-1": 317, "symmetry": "Bu", "allowed_in": "infrared", "gruneisen_parameter": 2.0, "slope_cm-1_per_GPa": 4.4, "kinetic_energy_and_motion": "O 90%; stretches Y–O"}, {"frequency_cm-1": 332, "symmetry": "Bg", "allowed_in": "Raman", "gruneisen_parameter": 1.98, "slope_cm-1_per_GPa": 4.5, "kinetic_energy_and_motion": "O 95%"}, {"frequency_cm-1": 332, "symmetry": "Bu", "allowed_in": "infrared", "gruneisen_parameter": 1.31, "slope_cm-1_per_GPa": 3.0, "kinetic_energy_and_motion": "O 89%"}, {"frequency_cm-1": 334, "symmetry": "Au", "allowed_in": "infrared", "gruneisen_parameter": 1.25, "slope_cm-1_per_GPa": 2.9, "kinetic_energy_and_motion": "O 92%"}, {"frequency_cm-1": 335, "symmetry": "Ag", "allowed_in": "Raman", "gruneisen_parameter": 1.93, "slope_cm-1_per_GPa": 4.4, "kinetic_energy_and_motion": "O 95%; stretches Y–O"}, {"frequency_cm-1": 337, "symmetry": "Bu", "allowed_in": "infrared", "gruneisen_parameter": 1.35, "slope_cm-1_per_GPa": 3.1, "kinetic_energy_and_motion": "O 90%"}, {"frequency_cm-1": 338, "symmetry": "Au", "allowed_in": "infrared", "gruneisen_parameter": 1.42, "slope_cm-1_per_GPa": 3.3, "kinetic_energy_and_motion": "O 96%; stretches Y–O"}, {"frequency_cm-1": 340, "symmetry": "Au", "allowed_in": "infrared", "gruneisen_parameter": 1.51, "slope_cm-1_per_GPa": 3.5, "kinetic_energy_and_motion": "O 92%; stretches Y–O"}, {"frequency_cm-1": 340, "symmetry": "Bg", "allowed_in": "Raman", "gruneisen_parameter": 1.89, "slope_cm-1_per_GPa": 4.4, "kinetic_energy_and_motion": "O 96%; stretches Y–O"}, {"frequency_cm-1": 349, "symmetry": "Ag", "allowed_in": "Raman", "gruneisen_parameter": 1.39, "slope_cm-1_per_GPa": 3.3, "kinetic_energy_and_motion": "O 93%; stretches Y–O"}, {"frequency_cm-1": 354, "symmetry": "Bu", "allowed_in": "infrared", "gruneisen_parameter": 1.84, "slope_cm-1_per_GPa": 4.5, "kinetic_energy_and_motion": "O 87%"}, {"frequency_cm-1": 357, "symmetry": "Au", "allowed_in": "infrared", "gruneisen_parameter": 1.87, "slope_cm-1_per_GPa": 4.6, "kinetic_energy_and_motion": "O 88%; stretches Y–O"}, {"frequency_cm-1": 360, "symmetry": "Bg", "allowed_in": "Raman", "gruneisen_parameter": 1.6, "slope_cm-1_per_GPa": 4.0, "kinetic_energy_and_motion": "O 94%; stretches Y–O"}, {"frequency_cm-1": 360, "symmetry": "Bu", "allowed_in": "infrared", "gruneisen_parameter": 1.94, "slope_cm-1_per_GPa": 4.8, "kinetic_energy_and_motion": "O 88%; stretches Y–O"}, {"frequency_cm-1": 364, "symmetry": "Ag", "allowed_in": "Raman", "gruneisen_parameter": 1.79, "slope_cm-1_per_GPa": 4.5, "kinetic_energy_and_motion": "O 93%"}, {"frequency_cm-1": 366, "symmetry": "Ag", "allowed_in": "Raman", "gruneisen_parameter": 1.92, "slope_cm-1_per_GPa": 4.8, "kinetic_energy_and_motion": "O 92%; stretches Y–O"}, {"frequency_cm-1": 371, "symmetry": "Ag", "allowed_in": "Raman", "gruneisen_parameter": 1.7, "slope_cm-1_per_GPa": 4.3, "kinetic_energy_and_motion": "O 95%; stretches Y–O"}, {"frequency_cm-1": 372, "symmetry": "Bg", "allowed_in": "Raman", "gruneisen_parameter": 1.82, "slope_cm-1_per_GPa": 4.7, "kinetic_energy_and_motion": "O 94%; stretches Y–O"}, {"frequency_cm-1": 378, "symmetry": "Au", "allowed_in": "infrared", "gruneisen_parameter": 1.37, "slope_cm-1_per_GPa": 3.6, "kinetic_energy_and_motion": "O 92%"}, {"frequency_cm-1": 381, "symmetry": "Au", "allowed_in": "infrared", "gruneisen_parameter": 1.5, "slope_cm-1_per_GPa": 3.9, "kinetic_energy_and_motion": "O 92%; stretches Y–O"}, {"frequency_cm-1": 386, "symmetry": "Bg", "allowed_in": "Raman", "gruneisen_parameter": 1.98, "slope_cm-1_per_GPa": 5.3, "kinetic_energy_and_motion": "O 94%; stretches Y–O"}, {"frequency_cm-1": 389, "symmetry": "Ag", "allowed_in": "Raman", "gruneisen_parameter": 1.96, "slope_cm-1_per_GPa": 5.2, "kinetic_energy_and_motion": "O 94%; stretches Y–O"}, {"frequency_cm-1": 390, "symmetry": "Bg", "allowed_in": "Raman", "gruneisen_parameter": 2.07, "slope_cm-1_per_GPa": 5.5, "kinetic_energy_and_motion": "O 92%; stretches Y–O"}, {"frequency_cm-1": 394, "symmetry": "Bu", "allowed_in": "infrared", "gruneisen_parameter": 1.05, "slope_cm-1_per_GPa": 2.9, "kinetic_energy_and_motion": "O 96%"}, {"frequency_cm-1": 395, "symmetry": "Bu", "allowed_in": "infrared", "gruneisen_parameter": 0.95, "slope_cm-1_per_GPa": 2.6, "kinetic_energy_and_motion": "O 98%; stretches Y–O"}, {"frequency_cm-1": 395, "symmetry": "Au", "allowed_in": "infrared", "gruneisen_parameter": 0.94, "slope_cm-1_per_GPa": 2.6, "kinetic_energy_and_motion": "O 98%"}, {"frequency_cm-1": 409, "symmetry": "Ag", "allowed_in": "Raman", "gruneisen_parameter": 1.94, "slope_cm-1_per_GPa": 5.5, "kinetic_energy_and_motion": "O 96%; stretches Y–O"}, {"frequency_cm-1": 422, "symmetry": "Bg", "allowed_in": "Raman", "gruneisen_parameter": 1.32, "slope_cm-1_per_GPa": 3.8, "kinetic_energy_and_motion": "O 95%; stretches Y–O"}, {"frequency_cm-1": 423, "symmetry": "Bg", "allowed_in": "Raman", "gruneisen_parameter": 1.27, "slope_cm-1_per_GPa": 3.7, "kinetic_energy_and_motion": "O 96%; stretches Y–O"}, {"frequency_cm-1": 426, "symmetry": "Bu", "allowed_in": "infrared", "gruneisen_parameter": 1.88, "slope_cm-1_per_GPa": 5.5, "kinetic_energy_and_motion": "O 98%; stretches Y–O"}, {"frequency_cm-1": 426, "symmetry": "Ag", "allowed_in": "Raman", "gruneisen_parameter": 1.35, "slope_cm-1_per_GPa": 3.9, "kinetic_energy_and_motion": "O 95%; stretches Y–O"}, {"frequency_cm-1": 429, "symmetry": "Au", "allowed_in": "infrared", "gruneisen_parameter": 1.74, "slope_cm-1_per_GPa": 5.1, "kinetic_energy_and_motion": "O 94%; stretches Y–O"}, {"frequency_cm-1": 441, "symmetry": "Au", "allowed_in": "infrared", "gruneisen_parameter": 1.84, "slope_cm-1_per_GPa": 5.6, "kinetic_energy_and_motion": "O 98%; stretches Y–O"}, {"frequency_cm-1": 448, "symmetry": "Bu", "allowed_in": "infrared", "gruneisen_parameter": 1.84, "slope_cm-1_per_GPa": 5.7, "kinetic_energy_and_motion": "O 98%; stretches Y–O"}, {"frequency_cm-1": 449, "symmetry": "Bg", "allowed_in": "Raman", "gruneisen_parameter": 1.7, "slope_cm-1_per_GPa": 5.2, "kinetic_energy_and_motion": "O 98%; stretches Y–O"}, {"frequency_cm-1": 451, "symmetry": "Ag", "allowed_in": "Raman", "gruneisen_parameter": 1.72, "slope_cm-1_per_GPa": 5.3, "kinetic_energy_and_motion": "O 98%; stretches Y–O"}, {"frequency_cm-1": 457, "symmetry": "Bg", "allowed_in": "Raman", "gruneisen_parameter": 1.68, "slope_cm-1_per_GPa": 5.3, "kinetic_energy_and_motion": "O 98%; stretches Y–O"}, {"frequency_cm-1": 468, "symmetry": "Bu", "allowed_in": "infrared", "gruneisen_parameter": 1.71, "slope_cm-1_per_GPa": 5.5, "kinetic_energy_and_motion": "O 99%; stretches Y–O"}, {"frequency_cm-1": 468, "symmetry": "Au", "allowed_in": "infrared", "gruneisen_parameter": 1.69, "slope_cm-1_per_GPa": 5.4, "kinetic_energy_and_motion": "O 98%; stretches Y–O"}, {"frequency_cm-1": 472, "symmetry": "Bu", "allowed_in": "infrared", "gruneisen_parameter": 1.72, "slope_cm-1_per_GPa": 5.6, "kinetic_energy_and_motion": "O 99%; stretches Y–O"}, {"frequency_cm-1": 496, "symmetry": "Au", "allowed_in": "infrared", "gruneisen_parameter": 1.08, "slope_cm-1_per_GPa": 3.7, "kinetic_energy_and_motion": "O 96%; stretches Y–O"}, {"frequency_cm-1": 521, "symmetry": "Bg", "allowed_in": "Raman", "gruneisen_parameter": 1.04, "slope_cm-1_per_GPa": 3.7, "kinetic_energy_and_motion": "O 94%"}, {"frequency_cm-1": 527, "symmetry": "Ag", "allowed_in": "Raman", "gruneisen_parameter": 1.1, "slope_cm-1_per_GPa": 4.0, "kinetic_energy_and_motion": "O 94%"}, {"frequency_cm-1": 532, "symmetry": "Bg", "allowed_in": "Raman", "gruneisen_parameter": 1.15, "slope_cm-1_per_GPa": 4.2, "kinetic_energy_and_motion": "O 95%; stretches Y–O"}, {"frequency_cm-1": 546, "symmetry": "Bu", "allowed_in": "infrared", "gruneisen_parameter": 1.35, "slope_cm-1_per_GPa": 5.1, "kinetic_energy_and_motion": "O 94%; stretches Y–O"}, {"frequency_cm-1": 548, "symmetry": "Au", "allowed_in": "infrared", "gruneisen_parameter": 1.36, "slope_cm-1_per_GPa": 5.1, "kinetic_energy_and_motion": "O 94%; stretches Y–O"}, {"frequency_cm-1": 549, "symmetry": "Bu", "allowed_in": "infrared", "gruneisen_parameter": 1.34, "slope_cm-1_per_GPa": 5.1, "kinetic_energy_and_motion": "O 94%; stretches Y–O"}, {"frequency_cm-1": 551, "symmetry": "Ag", "allowed_in": "Raman", "gruneisen_parameter": 1.11, "slope_cm-1_per_GPa": 4.2, "kinetic_energy_and_motion": "O 99%"}, {"frequency_cm-1": 560, "symmetry": "Ag", "allowed_in": "Raman", "gruneisen_parameter": 1.27, "slope_cm-1_per_GPa": 4.9, "kinetic_energy_and_motion": "O 100%; stretches Y–O"}, {"frequency_cm-1": 561, "symmetry": "Ag", "allowed_in": "Raman", "gruneisen_parameter": 1.28, "slope_cm-1_per_GPa": 5.0, "kinetic_energy_and_motion": "O 100%; stretches Y–O"}, {"frequency_cm-1": 575, "symmetry": "Au", "allowed_in": "infrared", "gruneisen_parameter": 1.36, "slope_cm-1_per_GPa": 5.4, "kinetic_energy_and_motion": "O 95%; stretches Y–O"}, {"frequency_cm-1": 577, "symmetry": "Au", "allowed_in": "infrared", "gruneisen_parameter": 1.36, "slope_cm-1_per_GPa": 5.4, "kinetic_energy_and_motion": "O 95%; stretches Y–O"}, {"frequency_cm-1": 577, "symmetry": "Bg", "allowed_in": "Raman", "gruneisen_parameter": 1.31, "slope_cm-1_per_GPa": 5.2, "kinetic_energy_and_motion": "O 95%; stretches Y–O"}, {"frequency_cm-1": 587, "symmetry": "Ag", "allowed_in": "Raman", "gruneisen_parameter": 1.33, "slope_cm-1_per_GPa": 5.4, "kinetic_energy_and_motion": "O 96%; stretches Y–O"}, {"frequency_cm-1": 588, "symmetry": "Bg", "allowed_in": "Raman", "gruneisen_parameter": 1.35, "slope_cm-1_per_GPa": 5.5, "kinetic_energy_and_motion": "O 95%; stretches Y–O"}], "bulk_modulus_GPa": 146, "percent_change_of_axes_for_1_percent_of_volume": {"a": 0.33, "b": 0.33, "c": 0.34}}, "ground_state": {"method": "r²SCAN", "program": "dft", "energy_above_hull_meV_per_atom": 13, "magnetic_order": "none"}, "notes_on_the_results": {"notes": ["A separate calculation of its harmonic spectrum, by frozen waves, found no imaginary mode at its own wavevectors."]}, "run_times": {"this_property": ["r²SCAN relaxation in a fixed cell, 7 runs (40 atoms, 4×4×4 k-mesh): from 30 s (2 steps) to 49 s (4 steps) on 16 vCPUs (AMD EPYC), summing to 4.7 min.", "r²SCAN DFPT Γ-point phonons with their ground state, 3 runs (40 atoms, 24 k-points): 2.4 to 2.8 min each on 16 vCPUs (AMD EPYC), summing to 8.0 min.", "Together these used 3.4 vCPU-hours."]}}